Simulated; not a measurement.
{"formula": "Bi4Ta2O11", "space_group": "P-1", "property": "electronic permittivity and Born charges", "method": {"name": "HSE06 perturbation theory, with the ions held, on the structure from r²SCAN", "program": "dft", "known_error": "In our tests of HSE06 on 19 crystals without moments, the electronic permittivity was typically 2% from the measured one, and at worst 35% too low."}, "notes": ["The indices and the reflectance, at normal incidence, hold well below the gap and above the vibrations, and the polarisability is by Clausius and Mossotti's relation. A single permittivity is a mean over directions, and the single index and the reflectance follow from the mean electronic permittivity. The principal indices are listed lowest first, and the birefringence is their spread.", "Tensors have x along a and y in the plane of a and b, and a Born tensor is that of the atom at its site's listed position, with a row for each direction of the field. An element's sites are numbered in the structure's order.", "The structure's stability wasn't tested in HSE06.", "The values leave out spin–orbit coupling.", "The remaining notes are on the crystal's structure and ground state.", "With spin–orbit coupling a gap in r²SCAN is usually too narrow, so it needn't be nearer the real one than the gap without."], "caution": "The crystal's structure or ground state is in some doubt; see the notes after the results.", "structure": {"cell": {"a": 6.614, "b": 7.667, "c": 9.943, "alpha": 79.01, "beta": 89.57, "gamma": 89.87}, "sites": [["Bi", "2i", 0.0679, 0.0488, 0.3168], ["Bi", "2i", 0.1093, 0.5459, 0.3316], ["Bi", "2i", 0.249, 0.8733, 0.023], ["Bi", "2i", 0.2646, 0.375, 0.0196], ["Ta", "2i", 0.4105, 0.2025, 0.6907], ["Ta", "2i", 0.4155, 0.7031, 0.6864], ["O", "2i", 0.0409, 0.0874, 0.1048], ["O", "2i", 0.0949, 0.6132, 0.1179], ["O", "2i", 0.1315, 0.2574, 0.6513], ["O", "2i", 0.1315, 0.6566, 0.6732], ["O", "2i", 0.2832, 0.2692, 0.2623], ["O", "2i", 0.2862, 0.8542, 0.2628], ["O", "2i", 0.3428, 0.9464, 0.7131], ["O", "2i", 0.3884, 0.1756, 0.8947], ["O", "2i", 0.4125, 0.6333, 0.9013], ["O", "2i", 0.482, 0.4538, 0.6848], ["O", "2i", 0.494, 0.7825, 0.4998]], "relaxed_in": "r²SCAN", "starting_structure": "a calculated one from the Materials Project"}, "values": {"electronic_permittivity": 5.31, "refractive_index": 2.3, "principal_refractive_indices": [2.251, 2.324, 2.334], "birefringence": 0.083, "reflectance_below_the_gap": 0.156, "electronic_polarisability_Å3_per_formula_unit": 34.8, "electronic_permittivity_tensor": [[5.35, 0, -0.17], [0, 5.4, -0.01], [-0.17, -0.01, 5.17]], "born_charges_e": [{"site": "Bi1", "mean": 4.27, "tensor": [[4.39, 0.1, -0.54], [0.04, 5.11, 0.09], [-0.59, 0.05, 3.32]]}, {"site": "Bi2", "mean": 4.42, "tensor": [[4.97, -0.11, -0.55], [-0.03, 4.69, -0.08], [-0.39, -0.07, 3.6]]}, {"site": "Bi3", "mean": 4.65, "tensor": [[4.88, -0.13, 0.16], [-0.22, 4.89, -0.31], [0.35, -0.36, 4.19]]}, {"site": "Bi4", "mean": 4.49, "tensor": [[4.53, 0.04, -0.56], [0.13, 4.99, 0.24], [-0.32, 0.37, 3.94]]}, {"site": "Ta1", "mean": 7.97, "tensor": [[7.76, 0.38, 0.24], [0.48, 7.89, -0.4], [-0.25, 0.16, 8.26]]}, {"site": "Ta2", "mean": 7.73, "tensor": [[7.49, -0.39, 0], [-0.47, 7.92, 0.35], [-0.33, -0.23, 7.77]]}, {"site": "O1", "mean": -2.71, "tensor": [[-2.78, 0.11, -0.51], [0.26, -2.28, -0.19], [-0.56, -0.13, -3.07]]}, {"site": "O2", "mean": -2.71, "tensor": [[-2.07, -0.08, 0.52], [-0.18, -2.93, 0.29], [0.07, 0.15, -3.11]]}, {"site": "O3", "mean": -3.07, "tensor": [[-4.94, 0.92, -0.53], [0.92, -2.84, 0.2], [0.03, 0.08, -1.42]]}, {"site": "O4", "mean": -3.03, "tensor": [[-4.94, -0.86, -0.28], [-0.93, -2.92, -0.16], [0.31, -0.01, -1.23]]}, {"site": "O5", "mean": -3.04, "tensor": [[-3.79, -0.68, 0.23], [-0.94, -2.79, 0.27], [-0.31, 0.15, -2.53]]}, {"site": "O6", "mean": -3.05, "tensor": [[-3.84, 0.67, 0], [0.91, -2.79, -0.23], [-0.39, -0.1, -2.52]]}, {"site": "O7", "mean": -3.33, "tensor": [[-2.25, -0.01, 0.08], [0.03, -6.07, -0.06], [0.22, -0.11, -1.68]]}, {"site": "O8", "mean": -3.11, "tensor": [[-2.49, 0.19, 0.35], [0.34, -2.89, -0.44], [0.34, -0.49, -3.94]]}, {"site": "O9", "mean": -2.88, "tensor": [[-2.76, -0.15, 0.18], [-0.32, -2.59, 0.33], [0.13, 0.32, -3.3]]}, {"site": "O10", "mean": -3.28, "tensor": [[-2.46, 0, 0.03], [-0.03, -5.96, 0.07], [0.03, 0.14, -1.42]]}, {"site": "O11", "mean": -3.33, "tensor": [[-1.7, 0, 1.18], [0.02, -1.4, 0.02], [1.67, 0.08, -6.87]]}]}, "ground_state": {"method": "r²SCAN", "program": "dft", "energy_above_hull_meV_per_atom": 0, "magnetic_order": "none"}, "notes_on_the_results": {"notes": ["The field's k-mesh was a little too coarse. So the response is corrected by two thirds of the change that r²SCAN shows from that mesh to a converged one, since HSE06's electronic permittivity changed by about that share in our tests. Uncorrected, its mean is 5.22.", "The remaining notes are on the crystal's structure and ground state.", "The ground state's band edges weren't searched for again with spin–orbit coupling, so its gap with that may be too wide.", "Without spin–orbit coupling, a wide gap in r²SCAN of an oxide of Bi is typically within about 10% of the measured edge of absorption."]}, "run_times": {"this_property": ["HSE06 single point (34 atoms, 8 k-points): 95 s on 16 vCPUs (AMD EPYC).", "HSE06 DFPT permittivity and Born charges with their ground state (34 atoms, 8 k-points): 29 min on 16 vCPUs (Intel Xeon).", "r²SCAN DFPT permittivity and Born charges with their ground state (34 atoms, 8 k-points): 79 s on 16 vCPUs (AMD EPYC).", "r²SCAN DFPT permittivity and Born charges with their ground state (34 atoms, 18 k-points, 6×6×6 k-mesh for the field's response in a reduced basis): 4.2 min on one H100 GPU.", "Together these used 8.5 vCPU-hours and 4.2 min of an H100."]}}